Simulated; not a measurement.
{"formula": "Pd3Bi2Te2", "space_group": "C2/m", "property": "orbital make-up of the electronic states", "method": {"name": "r²SCAN, with Löwdin's projections of the states", "program": "our DFT code", "known_error": "In our tests on 61 crystals, our DFT code and VASP agreed within 0.05 eV on a centre and 1 point on a share nine times in ten, but another choice of orbitals often changes a share by 10 to 60% of itself, and typically moves a centre by 0.1 eV, or by 0.3 for an early metal's d and 0.7 for a metal's p."}, "notes": ["Our DFT code projects the states on free atoms' orbitals, made orthogonal by Löwdin's method, and our own script averages over energy, so counts and shares are approximate.", "A shell's centre is the mean energy of the middle 80% of its filled states, over all its element's atoms, and its marks are the means around their 10% and 90% points. Its count includes its share of the bonds, so a formally empty shell has one too.", "Energies are from the Fermi level, and states are counted down to −12 eV, or −17 for Bi 6s, Bi 6p, Te 5s and Te 5p. A shell may have gaps between its marks, so its centre is a mean and needn't be a level. Weight in a distant band can pull a mark far out, and the centre too.", "Densities of states are of both spins, and are converged to about 5%, except beside narrow peaks and in dips. Those at the Fermi level are averaged over about 0.1 eV, so beside a steep edge they take in its tail.", "The rest of the states lies in shells that aren't named, such as most elements' outer s, or in no orbital, as between the atoms. Most metals' empty p shells aren't projected on, so their neighbours' counts and shares take in part of that weight.", "These states are calculated without spin–orbit coupling, which would split Bi 6p and Te 5p."], "caution": "The crystal's structure or ground state is in some doubt; see the notes after the results.", "values": {"filled_shells": {"Pd 4d": {"electrons_per_atom": 9.3, "centre_eV": -3.27, "lower_mark_eV": -4.8, "upper_mark_eV": -1.7}, "Bi 6s": {"electrons_per_atom": 1.9, "centre_eV": -11.07, "lower_mark_eV": -12.3, "upper_mark_eV": -5.1}, "Bi 6p": {"electrons_per_atom": 2.9, "centre_eV": -3.34, "lower_mark_eV": -5.6, "upper_mark_eV": -0.7}, "Te 5s": {"electrons_per_atom": 1.8, "centre_eV": -11.59, "lower_mark_eV": -12.6, "upper_mark_eV": -6.7}, "Te 5p": {"electrons_per_atom": 4.2, "centre_eV": -3.23, "lower_mark_eV": -5.5, "upper_mark_eV": -0.8}}, "states_at_the_fermi_level_per_eV_per_atom": 0.27, "mean_states_per_eV_per_atom_in_ranges_from_the_fermi_level": {"−1.5 to 0 eV": 0.54, "−0.3 to 0 eV": 0.29, "0 to 0.3 eV": 0.3, "0 to 1.5 eV": 0.45}, "shares_at_the_fermi_level_percent": {"Bi 6p": 42, "Te 5p": 27, "Pd 4d": 23, "Bi 6s": 2, "Te 5s": 1, "the rest": 6}, "states_at_the_fermi_level_per_eV_per_atom_of_its_element": {"Pd 4d": 0.14, "Bi 6s": 0.014, "Bi 6p": 0.4, "Te 5s": 0.008, "Te 5p": 0.26}}, "structure": {"cell": {"a": 11.908, "b": 8.815, "c": 8.779, "beta": 132.92}, "sites": [["Pd", "4e", 0.25, 0.25, 0], ["Pd", "4g", 0, 0.2071, 0], ["Pd", "4i", 0.2175, 0, 0.6868], ["Bi", "4i", 0.0178, 0, 0.766], ["Bi", "4i", 0.4645, 0, 0.1529], ["Te", "8j", 0.2059, 0.297, 0.6671]], "relaxed_in": "r²SCAN", "starting_structure": "a calculated one, made by putting other elements into a structure from the Materials Project or the Crystallography Open Database and relaxing it with the learned potential PET-OMat"}, "ground_state": {"method": "r²SCAN", "program": "our DFT code", "energy_above_hull_meV_per_atom": 35, "magnetic_order": "none"}, "notes_on_the_results": {"notes": ["Within 1.5 eV of the Fermi level the density of states, per eV and atom and averaged over about 0.1 eV, is highest (0.93) at the lower end of that range. Within 1.5 eV of the Fermi level it is lowest (0.27) at the Fermi level.", "The remaining notes are on the crystal's structure and ground state.", "Learned potentials relaxed some other structures of this formula and put them higher, and DFT didn't calculate them, so one may still be lower.", "Spin–orbit coupling takes the ground state's density of states at the Fermi level from 0.27 to 0.35 per eV per atom."]}, "run_times": {"this_property": ["Our DFT code, r²SCAN single point with density of states (14 atoms, 6×6×6 k-mesh, 11×11×11 k-mesh for the density of states): 64 s on 16 vCPUs (AMD EPYC)."]}}